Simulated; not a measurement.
{"formula": "ZnInAlS4", "space_group": "I-4", "property": "Bader charges", "method": {"name": "r²SCAN, with Bader's analysis of the density", "program": "our DFT code", "known_error": "In our tests on over 100 crystals, our DFT code's and VASP's mean charges of an element differed by 0.01 e in the median, and by about 0.3 e at most, in perchlorates, where our DFT code's match a calculation with all the electrons."}, "notes": ["A Bader charge is not an oxidation state: in a salt it's usually smaller, and in an alloy it also counts how the atoms share the space.", "Our own script averages the atoms' charges, and gives any maximum of the density on a bond between two like atoms of a non-metal or metalloid to those atoms.", "The remaining notes are on the crystal's structure and ground state.", "The gap in r²SCAN is typically 20 to 30% too narrow, by our tests."], "values": {"mean_charges_e": {"Zn": 0.97, "In": 1.36, "Al": 2.34, "S": -1.17}, "mean_basin_volumes_Å3": {"Zn": 13.3, "In": 18.6, "Al": 5.2, "S": 30.5}}, "structure": {"cell": {"a": 5.526, "c": 10.413}, "sites": [["Zn", "2a", 0, 0, 0], ["In", "2b", 0, 0, 0.5], ["Al", "2c", 0, 0.5, 0.25], ["S", "8g", 0.2345, 0.2444, 0.1354]], "relaxed_in": "r²SCAN", "starting_structure": "a calculated one, made by putting other elements into a structure from the Materials Project or the Crystallography Open Database and relaxing it with the learned potential PET-OMat"}, "ground_state": {"method": "r²SCAN", "program": "our DFT code", "energy_above_hull_meV_per_atom": 3, "magnetic_order": "none"}, "run_times": {"this_property": ["Our DFT code, r²SCAN single point with Bader charges (7 atoms, 245 k-points): 11 s on 4 vCPUs (AMD EPYC)."]}}